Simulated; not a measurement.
{"formula": "Y7NiSe5", "space_group": "Cmcm", "property": "orbital make-up of the electronic states", "method": {"name": "r²SCAN, with Löwdin's projections of the states", "program": "our DFT code", "known_error": "In our tests on 61 crystals, our DFT code and VASP agreed within 0.05 eV on a centre and 1 point on a share nine times in ten, but another choice of orbitals often changes a share by 10 to 60% of itself, and typically moves a centre by 0.1 eV, or by 0.3 for an early metal's d and 0.7 for a metal's p."}, "notes": ["Our DFT code projects the states on free atoms' orbitals, made orthogonal by Löwdin's method, and our own script averages over energy, so counts and shares are approximate.", "A shell's centre is the mean energy of the middle 80% of its filled states, over all its element's atoms, and its marks are the means around their 10% and 90% points. Its count includes its share of the bonds, so a formally empty shell has one too.", "Energies are from the Fermi level, and states are counted down to −12 eV, or −17 for Y 4d and Se 4p. A shell may have gaps between its marks, so its centre is a mean and needn't be a level. Weight in a distant band can pull a mark far out, and the centre too.", "Densities of states are of both spins, and are converged to about 5%, except beside narrow peaks and in dips. Those at the Fermi level are averaged over about 0.1 eV, so beside a steep edge they take in its tail.", "The rest of the states lies in shells that aren't named, such as most elements' outer s, or in no orbital, as between the atoms. Most metals' empty p shells aren't projected on, so their neighbours' counts and shares take in part of that weight.", "The d shell of Y is wide enough to take in part of the neighbours' states, so its weight in the filled states and at the Fermi level can be too high.", "These states are calculated without spin–orbit coupling, which would split Se 4p."], "values": {"filled_shells": {"Y 4d": {"electrons_per_atom": 2.1, "centre_eV": -2.9, "lower_mark_eV": null, "upper_mark_eV": -0.3}, "Ni 3d": {"electrons_per_atom": 8.8, "centre_eV": -1.8, "lower_mark_eV": -2.0, "upper_mark_eV": -1.4}, "Se 4p": {"electrons_per_atom": 4.6, "centre_eV": -5.08, "lower_mark_eV": -6.2, "upper_mark_eV": -4.1}}, "states_at_the_fermi_level_per_eV_per_atom": 0.5, "mean_states_per_eV_per_atom_in_ranges_from_the_fermi_level": {"−1.5 to 0 eV": 0.46, "−0.3 to 0 eV": 0.46, "0 to 0.3 eV": 0.57, "0 to 1.5 eV": 0.69}, "shares_at_the_fermi_level_percent": {"Y 4d": 77, "Ni 3d": 7, "Se 4p": 5, "the rest": 11}, "states_at_the_fermi_level_per_eV_per_atom_of_its_element": {"Y 4d": 0.72, "Ni 3d": 0.43, "Se 4p": 0.071}}, "structure": {"cell": {"a": 3.946, "b": 13.329, "c": 24.321}, "sites": [["Y", "4c", 0, 0.4551, 0.25], ["Y", "8f", 0, 0.0891, 0.6172], ["Y", "8f", 0, 0.2024, 0.182], ["Y", "8f", 0, 0.3613, 0.538], ["Ni", "4c", 0, 0.805, 0.25], ["Se", "4a", 0, 0, 0], ["Se", "8f", 0, 0.2791, 0.0715], ["Se", "8f", 0, 0.4437, 0.6441]], "relaxed_in": "r²SCAN", "starting_structure": "a calculated one from the Alexandria database"}, "ground_state": {"method": "r²SCAN", "program": "our DFT code", "energy_above_hull_meV_per_atom": 59, "magnetic_order": "none"}, "notes_on_the_results": {"notes": ["Part of Y 4d lies far down, among the s bands, which pull its lower mark down to −9.0 eV, so that isn't given as a value.", "Within 1.5 eV of the Fermi level the density of states, per eV and atom and averaged over about 0.1 eV, is highest (1.03) at the upper end of that range. Within 1.5 eV of the Fermi level it is lowest (0.15) at −1.40 eV."]}, "run_times": {"this_property": ["Our DFT code, r²SCAN single point with density of states (26 atoms, 243 k-points, 867-point k-mesh for the density of states): 5.6 min on 16 vCPUs (Intel Xeon)."]}}